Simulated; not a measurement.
{"property": "binding of a point defect to a dislocation", "host": "Si", "host_structure": "diamond-cubic", "dislocation": "30° Shockley partial", "burgers_vector": "1/6⟨112⟩, 2.22 Å long", "line": "⟨110⟩", "glide_plane": "{111}", "form": "glide set, with its core atoms paired along the line", "defect": "interstitial N", "series": ["Interstitials at the 30° Shockley partial in Si, by defect", "Interstitial N at the dislocations of Si, by dislocation", "Interstitial N at the 30° Shockley partial in diamond-cubic elements, by host"], "definition": "The defect's energy in the perfect crystal less that at its best place found at the core, each over the same cell without it, so that a positive value means attraction. The defect is defined by the atoms added and removed, and may take any shape. The main value has the Fermi level at the middle of each method's own gap, and on each side the charge that HSE06 makes stable there, among those found. The cores' own bands keep their filling.", "cell": "A periodic cell of 576 atoms, 15.4 Å long along the line, has two straight dislocations of opposite sign, joined by a ribbon of intrinsic stacking fault. Each lies 18 Å from the nearest other, and the cell was strained to cancel its mean stress, except along the line. One dislocation takes the defect.", "method": "Plane-wave PAW DFT in our DFT code, at 0 K, with no vibrations or spin–orbit coupling. Every run has a cutoff of 330 eV (the middle of its fade, and below the program's default for many elements) and Gaussian smearing of 0.01 eV. r²SCAN relaxed the structures, at its own lattice. The values in HSE06 and a dielectric-dependent r²SCAN hybrid (8.5% exact exchange, which is 1/ε∞ in r²SCAN) are single points on those. Each supercell's energy follows our DFT code's search for lower electronic states, magnetic ones included. The reference is a perfect supercell of 576 atoms with the same length along the line. Forces are under 0.02 eV/Å, at the k-point (¼, ¼, ¼). Charged cells have Kumagai and Oba's correction, with r²SCAN's static permittivity (a mean of 11.7), and the two cells are aligned by the potential at the atoms farthest from the cores. A charge counts only where our own test finds its carriers bound to the defect, and not spread through the cell or along a core. A carrier that only a hybrid's own relaxation would trap is missed.", "search": "At the core the learned potential PET-MAD made 96 relaxations, from unlike hollows and other places and from random leaps. At each charge of the main search another learned potential relaxed 76 starts. In 176 more in all, the interstitial had changed places with a near atom. DFT relaxed 20 structures: the lowest of those, and at other charges its own lowest. The perfect crystal was searched likewise, with 10 in DFT.", "known_errors": "This kind of calculation missed its small check against measurements. In Si, r²SCAN binds neutral O 44% and neutral B 90% more strongly than measured, and neutral Au 53% more weakly, though measurements average over sites. A weaker check of sites, mostly against images of nitride alloys, passed with 9 of 10: in eight cases in GaN, AlN and diamond (four from one experiment) r²SCAN puts the solute on the observed side of the core, as its size alone would, and in GaN it picks the dislocation that gathers more Al, but not the one that gathers more Mg. Binding energies in other hosts, and the charge levels, are unchecked. In 15 repeats, a cell with 1.8 times the atoms changed r²SCAN's binding by 0.025 eV (3%) on average, and by up to 0.08 eV (20%) for a charged dopant in GaAs. In 5, a longer line changed it by 0.016 eV (1%) on average. In 29 random cases, two searches from different seeds, one twice as wide and neither with exchanges of atoms, gave main values within 0.05 eV in 25. For a vacancy and an interstitial in SiC they differed by 0.6 and 0.7 eV (19 and 66%). In 6 cases the energy at some charge differed by over 0.1 eV, so the other charges and the levels are less sure. On 67 bindings in 14 semiconductors, r²SCAN in VASP differed by 0.024 eV (2%) on average, and at most by 0.18 eV (43%), for Cu in InP. That leaves out five in which VASP ended in another spin state, and those in which it gave no value. In 58 tests of r²SCAN, PBEsol and RPBE on small cells, these settings gave forces within 0.5% of those at 600 eV with the default cores.", "charge": {"at_the_core": 0, "in_the_perfect_crystal": 0}, "binding_energy_eV": {"r²SCAN": 1.43, "HSE06": 1.44, "dielectric-dependent r²SCAN hybrid": 1.48}, "agreement": "All find attraction. They span 0.05 eV, or 3% of their mean size.", "by_charge": {"+3": {"r²SCAN at the core": "leaves holes in a band", "r²SCAN in the perfect crystal": "not calculated"}, "+1": {"r²SCAN at the core": "3 Si at 1.69–1.79 Å, 0.0 μB", "r²SCAN in the perfect crystal": "3 Si at 1.69–1.78 Å, 0.0 μB", "binding_eV": {"r²SCAN": 1.27, "HSE06": 1.27}}, "0": {"r²SCAN at the core": "3 Si at 1.72–1.77 Å, 1.0 μB", "r²SCAN in the perfect crystal": "3 Si at 1.72–1.77 Å, 1.0 μB", "binding_eV": {"r²SCAN": 1.43, "HSE06": 1.44}}, "−1": {"r²SCAN at the core": "3 Si at 1.74–1.77 Å, 0.0 μB", "r²SCAN in the perfect crystal": "2 Si at 1.64 Å, 0.0 μB", "binding_eV": {"r²SCAN": 1.32, "HSE06": 1.39}}, "−3": {"r²SCAN at the core": "leaves electrons in a band", "r²SCAN in the perfect crystal": "leaves electrons in a band"}}, "charge_levels": {"about": "Transitions between the charges that count, in eV above the perfect crystal's valence edge, so with no shallow, hydrogen-like ones. HSE06 has only the charges that r²SCAN makes stable in or near its gap, at the core or in the crystal. The core's are given only within the window in which the clean core stays neutral, as judged by the clean array's bands and by opening a bond to trap two carriers.", "r²SCAN": {"crystal's_gap": 0.77, "in_the_perfect_crystal": {"+1/0": 0.24, "0/−1": 0.57}, "window": [0.14, 0.73], "at_the_core": {"0/−1": 0.68}, "binding_eV_with_the_Fermi_level_at_the_window's_ends": [1.32, 1.32]}, "HSE06": {"crystal's_gap": 1.15, "in_the_perfect_crystal": {"+1/0": 0.52, "0/−1": 0.87}, "window": [0.16, 1.11], "at_the_core": {"+1/0": 0.35, "0/−1": 0.92}, "binding_eV_with_the_Fermi_level_at_the_window's_ends": [1.27, 1.39]}}, "by_place": {"about": "r²SCAN's binding at each unlike place that it relaxed, with the charge −1 there and in the perfect crystal.", "columns": ["x from the core's middle (Å)", "y", "the clean site's volume (% over the crystal's)", "nearest atoms", "binding (eV)"], "rows": [[-1.6, 0.3, 1.8, "3 Si at 1.74–1.77 Å", 1.32], [-0.8, -2.3, 3.1, "2 Si at 1.65 Å", 1.17], [2.2, -2.0, 2.0, "3 Si at 1.74–1.76 Å", 1.08], [0.6, 0.5, 1.3, "3 Si at 1.75–1.79 Å", 1.02], [-2.0, -0.7, 1.6, "3 Si at 1.75–1.78 Å", 0.93], [-0.5, 0.4, 1.1, "3 Si at 1.76–1.79 Å", 0.89]]}, "structures_in_r²SCAN": {"about": "Of the main states. Atoms are given in Å from the guest, with z along the line, and at the core y normal to {111}. The crystal's nearest neighbours are 2.36 Å apart. An interstitial's clean site is the six nearest atoms of the clean cell. A Löwdin charge depends on its basis, and suits only a comparison of the two places.", "clean_core": {"period_ang": 7.7, "in_7.70_ang_of_line": {"rings_of_3_4_5_or_7_atoms": {"5": 3}, "atoms_without_their_four_usual_neighbours": {}}, "shortest_and_longest_bonds_ang": {"Si–Si": [2.31, 2.46]}, "least_and_greatest_bond_angle_deg": [90, 126]}, "at_the_core": {"ang_from_the_core's_middle": 1.6, "side": "level with its middle", "clean_site's_Voronoi_volume_percent_over_the_crystal's": 1.8, "electron's_potential_energy_at_the_clean_site_over_the_far_atoms'_eV": -0.01, "nearest_atoms": "3 Si at 1.72–1.77 Å", "host_atoms_that_moved_over_0.3_bonds": 1, "Lowdin_charge_e": -0.92, "moment_added_to_the_cell_muB": 1.0, "guest's_Hirshfeld_moment_muB": 0.05, "atoms": ["N 0.00 0.00 0.00", "Si -0.06 -0.67 1.59", "Si -1.34 0.42 -1.06", "Si 1.62 0.60 -0.39", "Si -0.38 -0.46 -2.98", "Si 1.69 2.77 0.51", "Si 1.68 0.57 -2.78", "Si -0.04 -2.98 1.53", "Si -1.59 2.75 -1.14", "Si -1.54 0.29 3.03", "Si 3.59 -0.51 0.20", "Si -3.52 -0.48 -0.78", "Si -0.11 -2.78 -2.46", "Si 1.08 -3.55 -0.45", "Si 0.56 3.67 -1.30", "Si -1.59 2.64 2.76"]}, "in_the_perfect_crystal": {"nearest_atoms": "3 Si at 1.72–1.77 Å", "host_atoms_that_moved_over_0.3_bonds": 1, "Lowdin_charge_e": -0.94, "moment_added_to_the_cell_muB": 1.0, "guest's_Hirshfeld_moment_muB": 0.04, "relaxation_volume_from_the_cell's_pressure_ang3": 4.6, "atoms": ["N 0.00 0.00 0.00", "Si -0.79 -0.72 -1.36", "Si 0.70 -1.07 1.21", "Si -0.25 1.71 -0.41", "Si -0.44 -0.56 3.18", "Si 2.98 -0.56 1.23", "Si 1.88 2.60 -0.68", "Si -1.55 2.59 1.30", "Si 0.71 -1.53 -2.88", "Si -2.86 -1.52 -0.82", "Si -1.44 2.31 -2.47", "Si 2.98 1.79 1.24", "Si -0.43 1.79 3.21", "Si 0.62 -3.53 1.07", "Si 2.88 -0.61 -2.65", "Si -3.76 -0.61 1.17"]}}, "run_times": ["r²SCAN relaxation of the host alone in the dipole's cell, with a search for lower electronic states, in our DFT code (576 atoms): 293 s on 32 vCPUs (AMD EPYC).", "a search of a defect's sites and shapes, with the learned potential PET-MAD, 2 runs (576 atoms): 247 to 493 s each on 16 vCPUs (AMD EPYC, Intel Xeon).", "r²SCAN relaxation of the defect in the dipole's cell, with a search for lower electronic states, in our DFT code, 18 runs (577 atoms): 359 to 1,294 s each on 32 vCPUs (AMD EPYC).", "relaxations with a learned potential, and not DFT, 16 runs (577 atoms): 8 to 40 s each on one shared H100.", "r²SCAN relaxation of the defect in the dipole's cell, with a search for lower electronic states, in our DFT code, 2 runs (577 atoms): 42 to 55 s each on one H100.", "r²SCAN relaxation of the host after the guest has left, in the dipole's cell, with a search for lower electronic states, in our DFT code (576 atoms): 559 s on 32 vCPUs (AMD EPYC).", "r²SCAN relaxation of the host after the guest has left, in the dipole's cell, with a search for lower electronic states, in our DFT code (576 atoms): 28 s on one H100.", "HSE06 single point of the defect in the dipole's cell, with a search for lower electronic states, in our DFT code, 2 runs (577 atoms): 50 to 56 s each on one H100.", "HSE06 single point of the host alone in the dipole's cell, with a search for lower electronic states, in our DFT code (576 atoms): 46 s on one H100.", "HSE06 single point of the defect in the dipole's cell, with a search for lower electronic states, in our DFT code (577 atoms): 48 s on one H200.", "r²SCAN relaxation of carriers that the clean core traps, in the dipole's cell, with a search for lower electronic states, in our DFT code, 2 runs (576 atoms): 335 to 360 s each on 32 vCPUs (AMD EPYC).", "dielectric-dependent r²SCAN hybrid single point of the defect in the dipole's cell, with a search for lower electronic states, in our DFT code (577 atoms): 65 s on one H100.", "dielectric-dependent r²SCAN hybrid single point of the host alone in the dipole's cell, with a search for lower electronic states, in our DFT code (576 atoms): 57 s on one H200.", "r²SCAN relaxation of the host alone in the perfect supercell, with a search for lower electronic states, in our DFT code (576 atoms): 321 s on 32 vCPUs (AMD EPYC).", "r²SCAN relaxation of the defect in the perfect supercell, with a search for lower electronic states, in our DFT code, 8 runs (577 atoms): 359 to 2,546 s each on 32 vCPUs (AMD EPYC).", "r²SCAN relaxation of the defect in the perfect supercell, with a search for lower electronic states, in our DFT code, 2 runs (577 atoms): 36 to 65 s each on one H100.", "HSE06 single point of the defect in the perfect supercell, with a search for lower electronic states, in our DFT code (577 atoms): 42 s on one H200.", "HSE06 single point of the host alone in the perfect supercell, with a search for lower electronic states, in our DFT code (576 atoms): 47 s on one H100.", "HSE06 single point of the defect in the perfect supercell, with a search for lower electronic states, in our DFT code, 2 runs (577 atoms): 51 to 54 s each on one H100.", "dielectric-dependent r²SCAN hybrid single point of the defect in the perfect supercell, with a search for lower electronic states, in our DFT code (577 atoms): 63 s on one H200.", "dielectric-dependent r²SCAN hybrid single point of the host alone in the perfect supercell, with a search for lower electronic states, in our DFT code (576 atoms): 56 s on one H200."]}